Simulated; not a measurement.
{"series": "Oxygen vacancies in amorphous In–Ga–Zn oxides in which Zn is 5/6 of the cations", "what_changes": "how much of the rest is Ga, in place of In, and the rate of cooling where the members' names differ in it", "about": "These values are gathered from the members' own records, and the series may have further members that aren't given here. A pair of members is compared in the methods that have both. The methods disagree on it if two put it in opposite orders, each by more than any stated margin, and it's otherwise too close to tell if one is within that margin. Signs are counted likewise. A percentage is null where the mean size is within the margin. Agreement between methods doesn't show that they're right.", "quantities": [{"quantity": "the share of sites that aren't at charge +2 with the Fermi level at the conduction edge, before any hop, in %", "methods_and_checks": ["Plane-wave PAW DFT, in periodic amorphous cells of about 72 metal atoms that a learned potential quenched and r²SCAN relaxed. r²SCAN found the structures, and the hybrids are single points there. DD-PBE0 has 1/ε∞ of exact exchange, and HISS is a double range-separated hybrid. \"HSE06, relaxed\" is no single point, but has each structure converged again in HSE06. At each charge DFT relaxed starting structures about the site, and for a full shell that stayed there a learned potential proposed more. The lowest form at the site was taken, which needn't be the lowest in the cell. Where hops were searched, it then settled, step by step, into any lower minimum that it reaches with its electrons kept, either over less than 0.2 eV or, if that minimum is no hop away, by a way no higher than its lowest hop. Values are for the settled form unless they say otherwise. A vacancy lies at that O site of the perfect film which is left over when all O are matched to those by the least movement, so it can move while trapped electrons stay on some of the same metals. An ionised one often settles at another site, and its main level then includes that move. Annealing, which wasn't done, would let an ionised one find lower sites and the glass close up further about it, and so raise its levels. A formation energy has the Fermi level at the conduction edge, counts O from ½O₂ and H from ½H₂ at rest, and has Kumagai and Oba's correction for a charge's images. A level (q/q′) is the Fermi level at which those charges tie. Levels are counted from the same method's conduction edge in the perfect cell, with its atoms at rest, so a negative one is in the gap and a positive one in the band. A site that traps nothing in r²SCAN counts as a donor in the hybrids too, in which no search was made. From each method's conduction edge, 29 levels lay on average 0.57 eV higher in r²SCAN than in the RPA with G₀W₀'s edge, and 0.40 higher in HSE06 (19 and 14% of G₀W₀'s gap). DD-PBE0's and HISS's differed from the RPA's by 2 and 5% of it (root mean squares), though their gaps are 17% wider. In a larger sample r²SCAN's offset from the RPA was about 60% greater in Ga₂O₃ than in In-rich films, and HSE06's 35% (from seven and eight levels), so both probably understate a fall in levels with Ga. Shallow forms may ionise in a larger cell, and are commonest in films with little Ga. We found no measured thermodynamic level or formation energy of this defect in an amorphous film, so those and their trends with composition are unchecked. In crystalline ZnO, each method makes the vacancy deep, with no stable +1 charge, as is observed. Its filled level's depth there was 32% (1.0 eV) less than its absorption peak's energy in HSE06, which misses our bar of 0.8 eV, and 9 to 11% less in DD-PBE0 and HISS. With no bar set, 53 neutral vacancies' filled levels in amorphous InGaZnO₄ were compared with the mean optical depths of states in two sorts of transistor, which were put down to vacancies only by comparison with DFT. On average HSE06's were 17 and 31% too shallow, DD-PBE0's 36 and 13% too deep, and HISS's within 15%. HSE06's gap of amorphous InGaZnO₄ is 21% under measured ones, and DD-PBE0's and HISS's are 8 to 9% over."], "members": [{"member": "In:Ga:Zn = 1:0:5, cooled at 30 K/ps", "note": "Of 24 sites.", "r²SCAN": 0.0, "HSE06": 12.0, "DD-PBE0": 46.0, "HISS": 46.0}, {"member": "In:Ga:Zn = 0:1:5, cooled at 30 K/ps", "note": "Of 28 sites.", "r²SCAN": 50.0, "HSE06": 86.0, "DD-PBE0": 96.0, "HISS": 96.0}], "agreement": {"margin": 14.0, "all methods": {"on_each_member's_sign": {"agree": 1, "disagree": 0, "too_close_to_tell": 1}, "on_each_pair's_order": {"agree": 1, "disagree": 0}}, "HSE06 against r²SCAN": {"on_each_member's_sign": {"agree": 1, "disagree": 0, "too_close_to_tell": 1}, "on_each_pair's_order": {"agree": 1, "disagree": 0}, "mean_difference": 24.0, "mean_absolute_difference_as_percent_of_the_mean_size": 96.0, "mean_absolute_difference_in_changes_between_members_as_percent_of_their_mean_size": 48.0}, "DD-PBE0 against r²SCAN": {"on_each_member's_sign": {"agree": 1, "disagree": 0, "too_close_to_tell": 1}, "on_each_pair's_order": {"agree": 1, "disagree": 0}, "mean_difference": 46.0, "mean_absolute_difference_as_percent_of_the_mean_size": 184.0, "mean_absolute_difference_in_changes_between_members_as_percent_of_their_mean_size": 0.0}, "HISS against r²SCAN": {"on_each_member's_sign": {"agree": 1, "disagree": 0, "too_close_to_tell": 1}, "on_each_pair's_order": {"agree": 1, "disagree": 0}, "mean_difference": 46.0, "mean_absolute_difference_as_percent_of_the_mean_size": 184.0, "mean_absolute_difference_in_changes_between_members_as_percent_of_their_mean_size": 0.0}}}, {"quantity": "the mean over sites of the level (+2/0) from the conduction edge, in eV", "methods_and_checks": ["Plane-wave PAW DFT, in periodic amorphous cells of about 72 metal atoms that a learned potential quenched and r²SCAN relaxed. r²SCAN found the structures, and the hybrids are single points there. DD-PBE0 has 1/ε∞ of exact exchange, and HISS is a double range-separated hybrid. \"HSE06, relaxed\" is no single point, but has each structure converged again in HSE06. At each charge DFT relaxed starting structures about the site, and for a full shell that stayed there a learned potential proposed more. The lowest form at the site was taken, which needn't be the lowest in the cell. Where hops were searched, it then settled, step by step, into any lower minimum that it reaches with its electrons kept, either over less than 0.2 eV or, if that minimum is no hop away, by a way no higher than its lowest hop. Values are for the settled form unless they say otherwise. A vacancy lies at that O site of the perfect film which is left over when all O are matched to those by the least movement, so it can move while trapped electrons stay on some of the same metals. An ionised one often settles at another site, and its main level then includes that move. Annealing, which wasn't done, would let an ionised one find lower sites and the glass close up further about it, and so raise its levels. A formation energy has the Fermi level at the conduction edge, counts O from ½O₂ and H from ½H₂ at rest, and has Kumagai and Oba's correction for a charge's images. A level (q/q′) is the Fermi level at which those charges tie. Levels are counted from the same method's conduction edge in the perfect cell, with its atoms at rest, so a negative one is in the gap and a positive one in the band. A site that has no such form, as one that traps nothing, has no value. Two sites of a cell that give the same values, as where they lead to one form, count once. The methods share their sites, so they can agree on a difference that is only the sites' scatter, and the margin is only about one standard error of a difference. From each method's conduction edge, 29 levels lay on average 0.57 eV higher in r²SCAN than in the RPA with G₀W₀'s edge, and 0.40 higher in HSE06 (19 and 14% of G₀W₀'s gap). DD-PBE0's and HISS's differed from the RPA's by 2 and 5% of it (root mean squares), though their gaps are 17% wider. In a larger sample r²SCAN's offset from the RPA was about 60% greater in Ga₂O₃ than in In-rich films, and HSE06's 35% (from seven and eight levels), so both probably understate a fall in levels with Ga. Shallow forms may ionise in a larger cell, and are commonest in films with little Ga. We found no measured thermodynamic level or formation energy of this defect in an amorphous film, so those and their trends with composition are unchecked. In crystalline ZnO, each method makes the vacancy deep, with no stable +1 charge, as is observed. Its filled level's depth there was 32% (1.0 eV) less than its absorption peak's energy in HSE06, which misses our bar of 0.8 eV, and 9 to 11% less in DD-PBE0 and HISS. With no bar set, 53 neutral vacancies' filled levels in amorphous InGaZnO₄ were compared with the mean optical depths of states in two sorts of transistor, which were put down to vacancies only by comparison with DFT. On average HSE06's were 17 and 31% too shallow, DD-PBE0's 36 and 13% too deep, and HISS's within 15%. HSE06's gap of amorphous InGaZnO₄ is 21% under measured ones, and DD-PBE0's and HISS's are 8 to 9% over."], "members": [{"member": "In:Ga:Zn = 1:0:5, cooled at 30 K/ps", "note": "Over 23 of 24 sites, with a standard error of about 0.07. At 10 of those 23 sites it rests on a form that is shallow in r²SCAN, with a filled level over the conduction edge or within 0.3 eV of it, and half or more of such forms ionised in a larger cell.", "r²SCAN": 0.63, "HSE06": 0.42, "DD-PBE0": 0.11, "HISS": 0.15, "HSE06, relaxed": 0.4}, {"member": "In:Ga:Zn = 0:1:5, cooled at 30 K/ps", "note": "Over 28 of 28 sites, with a standard error of about 0.07.", "r²SCAN": -0.04, "HSE06": -0.3, "DD-PBE0": -0.74, "HISS": -0.6, "HSE06, relaxed": -0.32}], "agreement": {"margin": 0.1, "all methods": {"on_each_member's_sign": {"agree": 1, "disagree": 0, "too_close_to_tell": 1}, "on_each_pair's_order": {"agree": 1, "disagree": 0}}, "HSE06 against r²SCAN": {"on_each_member's_sign": {"agree": 1, "disagree": 0, "too_close_to_tell": 1}, "on_each_pair's_order": {"agree": 1, "disagree": 0}, "mean_difference": -0.235, "mean_absolute_difference_as_percent_of_the_mean_size": 70.1, "mean_absolute_difference_in_changes_between_members_as_percent_of_their_mean_size": 7.5}, "DD-PBE0 against r²SCAN": {"on_each_member's_sign": {"agree": 1, "disagree": 0, "too_close_to_tell": 1}, "on_each_pair's_order": {"agree": 1, "disagree": 0}, "mean_difference": -0.61, "mean_absolute_difference_as_percent_of_the_mean_size": 182.1, "mean_absolute_difference_in_changes_between_members_as_percent_of_their_mean_size": 26.9}, "HISS against r²SCAN": {"on_each_member's_sign": {"agree": 1, "disagree": 0, "too_close_to_tell": 1}, "on_each_pair's_order": {"agree": 1, "disagree": 0}, "mean_difference": -0.52, "mean_absolute_difference_as_percent_of_the_mean_size": 155.2, "mean_absolute_difference_in_changes_between_members_as_percent_of_their_mean_size": 11.9}, "HSE06, relaxed against r²SCAN": {"on_each_member's_sign": {"agree": 1, "disagree": 0, "too_close_to_tell": 1}, "on_each_pair's_order": {"agree": 1, "disagree": 0}, "mean_difference": -0.255, "mean_absolute_difference_as_percent_of_the_mean_size": 76.1, "mean_absolute_difference_in_changes_between_members_as_percent_of_their_mean_size": 7.5}}}, {"quantity": "the mean over sites of the level (+2/0) from the conduction edge once each charge has made the most downhill of its lowest few hops, if any, in eV", "methods_and_checks": ["Plane-wave PAW DFT, in periodic amorphous cells of about 72 metal atoms that a learned potential quenched and r²SCAN relaxed. r²SCAN found the structures, and the hybrids are single points there. DD-PBE0 has 1/ε∞ of exact exchange, and HISS is a double range-separated hybrid. \"HSE06, relaxed\" is no single point, but has each structure converged again in HSE06. At each charge DFT relaxed starting structures about the site, and for a full shell that stayed there a learned potential proposed more. The lowest form at the site was taken, which needn't be the lowest in the cell. Where hops were searched, it then settled, step by step, into any lower minimum that it reaches with its electrons kept, either over less than 0.2 eV or, if that minimum is no hop away, by a way no higher than its lowest hop. Values are for the settled form unless they say otherwise. A vacancy lies at that O site of the perfect film which is left over when all O are matched to those by the least movement, so it can move while trapped electrons stay on some of the same metals. An ionised one often settles at another site, and its main level then includes that move. Annealing, which wasn't done, would let an ionised one find lower sites and the glass close up further about it, and so raise its levels. A formation energy has the Fermi level at the conduction edge, counts O from ½O₂ and H from ½H₂ at rest, and has Kumagai and Oba's correction for a charge's images. A level (q/q′) is the Fermi level at which those charges tie. Levels are counted from the same method's conduction edge in the perfect cell, with its atoms at rest, so a negative one is in the gap and a positive one in the band. A site that has no such form, as one that traps nothing, has no value. Two sites of a cell that give the same values, as where they lead to one form, count once. The methods share their sites, so they can agree on a difference that is only the sites' scatter, and the margin is only about one standard error of a difference. From each method's conduction edge, 29 levels lay on average 0.57 eV higher in r²SCAN than in the RPA with G₀W₀'s edge, and 0.40 higher in HSE06 (19 and 14% of G₀W₀'s gap). DD-PBE0's and HISS's differed from the RPA's by 2 and 5% of it (root mean squares), though their gaps are 17% wider. In a larger sample r²SCAN's offset from the RPA was about 60% greater in Ga₂O₃ than in In-rich films, and HSE06's 35% (from seven and eight levels), so both probably understate a fall in levels with Ga. Shallow forms may ionise in a larger cell, and are commonest in films with little Ga. We found no measured thermodynamic level or formation energy of this defect in an amorphous film, so those and their trends with composition are unchecked. In crystalline ZnO, each method makes the vacancy deep, with no stable +1 charge, as is observed. Its filled level's depth there was 32% (1.0 eV) less than its absorption peak's energy in HSE06, which misses our bar of 0.8 eV, and 9 to 11% less in DD-PBE0 and HISS. With no bar set, 53 neutral vacancies' filled levels in amorphous InGaZnO₄ were compared with the mean optical depths of states in two sorts of transistor, which were put down to vacancies only by comparison with DFT. On average HSE06's were 17 and 31% too shallow, DD-PBE0's 36 and 13% too deep, and HISS's within 15%. HSE06's gap of amorphous InGaZnO₄ is 21% under measured ones, and DD-PBE0's and HISS's are 8 to 9% over."], "members": [{"member": "In:Ga:Zn = 1:0:5, cooled at 30 K/ps", "note": "Over 22 of 24 sites, with a standard error of about 0.07. At 9 of those 22 sites it rests on a form that is shallow in r²SCAN, with a filled level over the conduction edge or within 0.3 eV of it, and half or more of such forms ionised in a larger cell.", "r²SCAN": 0.72, "HSE06": 0.51, "DD-PBE0": 0.2, "HISS": 0.23, "HSE06, relaxed": 0.49}, {"member": "In:Ga:Zn = 0:1:5, cooled at 30 K/ps", "note": "Over 28 of 28 sites, with a standard error of about 0.06.", "r²SCAN": 0.14, "HSE06": -0.11, "DD-PBE0": -0.55, "HISS": -0.41, "HSE06, relaxed": -0.13}], "agreement": {"margin": 0.09, "all methods": {"on_each_member's_sign": {"agree": 1, "disagree": 1}, "on_each_pair's_order": {"agree": 1, "disagree": 0}}, "HSE06 against r²SCAN": {"on_each_member's_sign": {"agree": 1, "disagree": 1}, "on_each_pair's_order": {"agree": 1, "disagree": 0}, "mean_difference": -0.23, "mean_absolute_difference_as_percent_of_the_mean_size": 53.5, "mean_absolute_difference_in_changes_between_members_as_percent_of_their_mean_size": 6.9}, "DD-PBE0 against r²SCAN": {"on_each_member's_sign": {"agree": 1, "disagree": 1}, "on_each_pair's_order": {"agree": 1, "disagree": 0}, "mean_difference": -0.605, "mean_absolute_difference_as_percent_of_the_mean_size": 140.7, "mean_absolute_difference_in_changes_between_members_as_percent_of_their_mean_size": 29.3}, "HISS against r²SCAN": {"on_each_member's_sign": {"agree": 1, "disagree": 1}, "on_each_pair's_order": {"agree": 1, "disagree": 0}, "mean_difference": -0.52, "mean_absolute_difference_as_percent_of_the_mean_size": 120.9, "mean_absolute_difference_in_changes_between_members_as_percent_of_their_mean_size": 10.3}, "HSE06, relaxed against r²SCAN": {"on_each_member's_sign": {"agree": 1, "disagree": 1}, "on_each_pair's_order": {"agree": 1, "disagree": 0}, "mean_difference": -0.25, "mean_absolute_difference_as_percent_of_the_mean_size": 58.1, "mean_absolute_difference_in_changes_between_members_as_percent_of_their_mean_size": 6.9}}}, {"quantity": "the mean over sites of the level (+2/0) from the conduction edge with both charges at the chosen site, before any settling elsewhere, in eV", "methods_and_checks": ["Plane-wave PAW DFT, in periodic amorphous cells of about 72 metal atoms that a learned potential quenched and r²SCAN relaxed. r²SCAN found the structures, and the hybrids are single points there. DD-PBE0 has 1/ε∞ of exact exchange, and HISS is a double range-separated hybrid. \"HSE06, relaxed\" is no single point, but has each structure converged again in HSE06. At each charge DFT relaxed starting structures about the site, and for a full shell that stayed there a learned potential proposed more. The lowest form at the site was taken, which needn't be the lowest in the cell. Where hops were searched, it then settled, step by step, into any lower minimum that it reaches with its electrons kept, either over less than 0.2 eV or, if that minimum is no hop away, by a way no higher than its lowest hop. Values are for the settled form unless they say otherwise. A vacancy lies at that O site of the perfect film which is left over when all O are matched to those by the least movement, so it can move while trapped electrons stay on some of the same metals. An ionised one often settles at another site, and its main level then includes that move. Annealing, which wasn't done, would let an ionised one find lower sites and the glass close up further about it, and so raise its levels. A formation energy has the Fermi level at the conduction edge, counts O from ½O₂ and H from ½H₂ at rest, and has Kumagai and Oba's correction for a charge's images. A level (q/q′) is the Fermi level at which those charges tie. Levels are counted from the same method's conduction edge in the perfect cell, with its atoms at rest, so a negative one is in the gap and a positive one in the band. A site that has no such form, as one that traps nothing, has no value. Two sites of a cell that give the same values, as where they lead to one form, count once. The methods share their sites, so they can agree on a difference that is only the sites' scatter, and the margin is only about one standard error of a difference. From each method's conduction edge, 29 levels lay on average 0.57 eV higher in r²SCAN than in the RPA with G₀W₀'s edge, and 0.40 higher in HSE06 (19 and 14% of G₀W₀'s gap). DD-PBE0's and HISS's differed from the RPA's by 2 and 5% of it (root mean squares), though their gaps are 17% wider. In a larger sample r²SCAN's offset from the RPA was about 60% greater in Ga₂O₃ than in In-rich films, and HSE06's 35% (from seven and eight levels), so both probably understate a fall in levels with Ga. Shallow forms may ionise in a larger cell, and are commonest in films with little Ga. We found no measured thermodynamic level or formation energy of this defect in an amorphous film, so those and their trends with composition are unchecked. In crystalline ZnO, each method makes the vacancy deep, with no stable +1 charge, as is observed. Its filled level's depth there was 32% (1.0 eV) less than its absorption peak's energy in HSE06, which misses our bar of 0.8 eV, and 9 to 11% less in DD-PBE0 and HISS. With no bar set, 53 neutral vacancies' filled levels in amorphous InGaZnO₄ were compared with the mean optical depths of states in two sorts of transistor, which were put down to vacancies only by comparison with DFT. On average HSE06's were 17 and 31% too shallow, DD-PBE0's 36 and 13% too deep, and HISS's within 15%. HSE06's gap of amorphous InGaZnO₄ is 21% under measured ones, and DD-PBE0's and HISS's are 8 to 9% over."], "members": [{"member": "In:Ga:Zn = 1:0:5, cooled at 30 K/ps", "note": "Over 21 of 24 sites, with a standard error of about 0.07. At 8 of those 21 sites it rests on a form that is shallow in r²SCAN, with a filled level over the conduction edge or within 0.3 eV of it, and half or more of such forms ionised in a larger cell.", "r²SCAN": 0.39, "HSE06": 0.18, "DD-PBE0": -0.13, "HISS": -0.09, "HSE06, relaxed": 0.16}, {"member": "In:Ga:Zn = 0:1:5, cooled at 30 K/ps", "note": "Over 28 of 28 sites, with a standard error of about 0.06.", "r²SCAN": -0.17, "HSE06": -0.44, "DD-PBE0": -0.88, "HISS": -0.74, "HSE06, relaxed": -0.45}], "agreement": {"margin": 0.09, "all methods": {"on_each_member's_sign": {"agree": 1, "disagree": 1}, "on_each_pair's_order": {"agree": 1, "disagree": 0}}, "HSE06 against r²SCAN": {"on_each_member's_sign": {"agree": 2, "disagree": 0}, "on_each_pair's_order": {"agree": 1, "disagree": 0}, "mean_difference": -0.24, "mean_absolute_difference_as_percent_of_the_mean_size": 85.7, "mean_absolute_difference_in_changes_between_members_as_percent_of_their_mean_size": 10.7}, "DD-PBE0 against r²SCAN": {"on_each_member's_sign": {"agree": 1, "disagree": 1}, "on_each_pair's_order": {"agree": 1, "disagree": 0}, "mean_difference": -0.615, "mean_absolute_difference_as_percent_of_the_mean_size": 219.6, "mean_absolute_difference_in_changes_between_members_as_percent_of_their_mean_size": 33.9}, "HISS against r²SCAN": {"on_each_member's_sign": {"agree": 1, "disagree": 0, "too_close_to_tell": 1}, "on_each_pair's_order": {"agree": 1, "disagree": 0}, "mean_difference": -0.525, "mean_absolute_difference_as_percent_of_the_mean_size": 187.5, "mean_absolute_difference_in_changes_between_members_as_percent_of_their_mean_size": 16.1}, "HSE06, relaxed against r²SCAN": {"on_each_member's_sign": {"agree": 2, "disagree": 0}, "on_each_pair's_order": {"agree": 1, "disagree": 0}, "mean_difference": -0.255, "mean_absolute_difference_as_percent_of_the_mean_size": 91.1, "mean_absolute_difference_in_changes_between_members_as_percent_of_their_mean_size": 8.9}}}, {"quantity": "the mean over sites of the formation energy at charge +2, in eV", "methods_and_checks": ["Plane-wave PAW DFT, in periodic amorphous cells of about 72 metal atoms that a learned potential quenched and r²SCAN relaxed. r²SCAN found the structures, and the hybrids are single points there. DD-PBE0 has 1/ε∞ of exact exchange, and HISS is a double range-separated hybrid. \"HSE06, relaxed\" is no single point, but has each structure converged again in HSE06. At each charge DFT relaxed starting structures about the site, and for a full shell that stayed there a learned potential proposed more. The lowest form at the site was taken, which needn't be the lowest in the cell. Where hops were searched, it then settled, step by step, into any lower minimum that it reaches with its electrons kept, either over less than 0.2 eV or, if that minimum is no hop away, by a way no higher than its lowest hop. Values are for the settled form unless they say otherwise. A vacancy lies at that O site of the perfect film which is left over when all O are matched to those by the least movement, so it can move while trapped electrons stay on some of the same metals. An ionised one often settles at another site, and its main level then includes that move. Annealing, which wasn't done, would let an ionised one find lower sites and the glass close up further about it, and so raise its levels. A formation energy has the Fermi level at the conduction edge, counts O from ½O₂ and H from ½H₂ at rest, and has Kumagai and Oba's correction for a charge's images. A level (q/q′) is the Fermi level at which those charges tie. Levels are counted from the same method's conduction edge in the perfect cell, with its atoms at rest, so a negative one is in the gap and a positive one in the band. A site that has no such form, as one that traps nothing, has no value. Two sites of a cell that give the same values, as where they lead to one form, count once. The methods share their sites, so they can agree on a difference that is only the sites' scatter, and the margin is only about one standard error of a difference. From each method's conduction edge, 29 levels lay on average 0.57 eV higher in r²SCAN than in the RPA with G₀W₀'s edge, and 0.40 higher in HSE06 (19 and 14% of G₀W₀'s gap). DD-PBE0's and HISS's differed from the RPA's by 2 and 5% of it (root mean squares), though their gaps are 17% wider. In a larger sample r²SCAN's offset from the RPA was about 60% greater in Ga₂O₃ than in In-rich films, and HSE06's 35% (from seven and eight levels), so both probably understate a fall in levels with Ga. Shallow forms may ionise in a larger cell, and are commonest in films with little Ga. We found no measured thermodynamic level or formation energy of this defect in an amorphous film, so those and their trends with composition are unchecked. In crystalline ZnO, each method makes the vacancy deep, with no stable +1 charge, as is observed. Its filled level's depth there was 32% (1.0 eV) less than its absorption peak's energy in HSE06, which misses our bar of 0.8 eV, and 9 to 11% less in DD-PBE0 and HISS. With no bar set, 53 neutral vacancies' filled levels in amorphous InGaZnO₄ were compared with the mean optical depths of states in two sorts of transistor, which were put down to vacancies only by comparison with DFT. On average HSE06's were 17 and 31% too shallow, DD-PBE0's 36 and 13% too deep, and HISS's within 15%. HSE06's gap of amorphous InGaZnO₄ is 21% under measured ones, and DD-PBE0's and HISS's are 8 to 9% over."], "members": [{"member": "In:Ga:Zn = 1:0:5, cooled at 30 K/ps", "note": "Over 23 of 24 sites, with a standard error of about 0.13.", "r²SCAN": 2.47, "HSE06": 2.68, "DD-PBE0": 3.32, "HISS": 3.66, "HSE06, relaxed": 2.71}, {"member": "In:Ga:Zn = 0:1:5, cooled at 30 K/ps", "note": "Over 28 of 28 sites, with a standard error of about 0.13.", "r²SCAN": 3.65, "HSE06": 4.04, "DD-PBE0": 5.0, "HISS": 5.04, "HSE06, relaxed": 4.06}], "agreement": {"margin": 0.19, "all methods": {"on_each_member's_sign": {"agree": 2, "disagree": 0}, "on_each_pair's_order": {"agree": 1, "disagree": 0}}, "HSE06 against r²SCAN": {"on_each_member's_sign": {"agree": 2, "disagree": 0}, "on_each_pair's_order": {"agree": 1, "disagree": 0}, "mean_difference": 0.3, "mean_absolute_difference_as_percent_of_the_mean_size": 9.8, "mean_absolute_difference_in_changes_between_members_as_percent_of_their_mean_size": 15.3}, "DD-PBE0 against r²SCAN": {"on_each_member's_sign": {"agree": 2, "disagree": 0}, "on_each_pair's_order": {"agree": 1, "disagree": 0}, "mean_difference": 1.1, "mean_absolute_difference_as_percent_of_the_mean_size": 35.9, "mean_absolute_difference_in_changes_between_members_as_percent_of_their_mean_size": 42.4}, "HISS against r²SCAN": {"on_each_member's_sign": {"agree": 2, "disagree": 0}, "on_each_pair's_order": {"agree": 1, "disagree": 0}, "mean_difference": 1.29, "mean_absolute_difference_as_percent_of_the_mean_size": 42.2, "mean_absolute_difference_in_changes_between_members_as_percent_of_their_mean_size": 16.9}, "HSE06, relaxed against r²SCAN": {"on_each_member's_sign": {"agree": 2, "disagree": 0}, "on_each_pair's_order": {"agree": 1, "disagree": 0}, "mean_difference": 0.325, "mean_absolute_difference_as_percent_of_the_mean_size": 10.6, "mean_absolute_difference_in_changes_between_members_as_percent_of_their_mean_size": 14.4}}}, {"quantity": "the mean over sites of the formation energy at charge 0, in eV", "methods_and_checks": ["Plane-wave PAW DFT, in periodic amorphous cells of about 72 metal atoms that a learned potential quenched and r²SCAN relaxed. r²SCAN found the structures, and the hybrids are single points there. DD-PBE0 has 1/ε∞ of exact exchange, and HISS is a double range-separated hybrid. \"HSE06, relaxed\" is no single point, but has each structure converged again in HSE06. At each charge DFT relaxed starting structures about the site, and for a full shell that stayed there a learned potential proposed more. The lowest form at the site was taken, which needn't be the lowest in the cell. Where hops were searched, it then settled, step by step, into any lower minimum that it reaches with its electrons kept, either over less than 0.2 eV or, if that minimum is no hop away, by a way no higher than its lowest hop. Values are for the settled form unless they say otherwise. A vacancy lies at that O site of the perfect film which is left over when all O are matched to those by the least movement, so it can move while trapped electrons stay on some of the same metals. An ionised one often settles at another site, and its main level then includes that move. Annealing, which wasn't done, would let an ionised one find lower sites and the glass close up further about it, and so raise its levels. A formation energy has the Fermi level at the conduction edge, counts O from ½O₂ and H from ½H₂ at rest, and has Kumagai and Oba's correction for a charge's images. A level (q/q′) is the Fermi level at which those charges tie. Levels are counted from the same method's conduction edge in the perfect cell, with its atoms at rest, so a negative one is in the gap and a positive one in the band. A site that has no such form, as one that traps nothing, has no value. Two sites of a cell that give the same values, as where they lead to one form, count once. The methods share their sites, so they can agree on a difference that is only the sites' scatter, and the margin is only about one standard error of a difference. From each method's conduction edge, 29 levels lay on average 0.57 eV higher in r²SCAN than in the RPA with G₀W₀'s edge, and 0.40 higher in HSE06 (19 and 14% of G₀W₀'s gap). DD-PBE0's and HISS's differed from the RPA's by 2 and 5% of it (root mean squares), though their gaps are 17% wider. In a larger sample r²SCAN's offset from the RPA was about 60% greater in Ga₂O₃ than in In-rich films, and HSE06's 35% (from seven and eight levels), so both probably understate a fall in levels with Ga. Shallow forms may ionise in a larger cell, and are commonest in films with little Ga. We found no measured thermodynamic level or formation energy of this defect in an amorphous film, so those and their trends with composition are unchecked. In crystalline ZnO, each method makes the vacancy deep, with no stable +1 charge, as is observed. Its filled level's depth there was 32% (1.0 eV) less than its absorption peak's energy in HSE06, which misses our bar of 0.8 eV, and 9 to 11% less in DD-PBE0 and HISS. With no bar set, 53 neutral vacancies' filled levels in amorphous InGaZnO₄ were compared with the mean optical depths of states in two sorts of transistor, which were put down to vacancies only by comparison with DFT. On average HSE06's were 17 and 31% too shallow, DD-PBE0's 36 and 13% too deep, and HISS's within 15%. HSE06's gap of amorphous InGaZnO₄ is 21% under measured ones, and DD-PBE0's and HISS's are 8 to 9% over."], "members": [{"member": "In:Ga:Zn = 1:0:5, cooled at 30 K/ps", "note": "Over 24 of 24 sites, with a standard error of about 0.05. At 10 of those 24 sites it rests on a form that is shallow in r²SCAN, with a filled level over the conduction edge or within 0.3 eV of it, and half or more of such forms ionised in a larger cell.", "r²SCAN": 3.71, "HSE06": 3.5, "DD-PBE0": 3.53, "HISS": 3.95, "HSE06, relaxed": 3.49}, {"member": "In:Ga:Zn = 0:1:5, cooled at 30 K/ps", "note": "Over 28 of 28 sites, with a standard error of about 0.06.", "r²SCAN": 3.57, "HSE06": 3.43, "DD-PBE0": 3.52, "HISS": 3.85, "HSE06, relaxed": 3.43}], "agreement": {"margin": 0.08, "all methods": {"on_each_member's_sign": {"agree": 2, "disagree": 0}, "on_each_pair's_order": {"agree": 0, "disagree": 0, "too_close_to_tell": 1}}, "HSE06 against r²SCAN": {"on_each_member's_sign": {"agree": 2, "disagree": 0}, "on_each_pair's_order": {"agree": 0, "disagree": 0, "too_close_to_tell": 1}, "mean_difference": -0.175, "mean_absolute_difference_as_percent_of_the_mean_size": 4.8, "mean_absolute_difference_in_changes_between_members_as_percent_of_their_mean_size": 50.0}, "DD-PBE0 against r²SCAN": {"on_each_member's_sign": {"agree": 2, "disagree": 0}, "on_each_pair's_order": {"agree": 0, "disagree": 0, "too_close_to_tell": 1}, "mean_difference": -0.115, "mean_absolute_difference_as_percent_of_the_mean_size": 3.2, "mean_absolute_difference_in_changes_between_members_as_percent_of_their_mean_size": 92.9}, "HISS against r²SCAN": {"on_each_member's_sign": {"agree": 2, "disagree": 0}, "on_each_pair's_order": {"agree": 1, "disagree": 0}, "mean_difference": 0.26, "mean_absolute_difference_as_percent_of_the_mean_size": 7.1, "mean_absolute_difference_in_changes_between_members_as_percent_of_their_mean_size": 28.6}, "HSE06, relaxed against r²SCAN": {"on_each_member's_sign": {"agree": 2, "disagree": 0}, "on_each_pair's_order": {"agree": 0, "disagree": 0, "too_close_to_tell": 1}, "mean_difference": -0.18, "mean_absolute_difference_as_percent_of_the_mean_size": 4.9, "mean_absolute_difference_in_changes_between_members_as_percent_of_their_mean_size": 57.1}}}, {"quantity": "the mean over sites of the trapped electrons' Kohn–Sham level, where it's the highest filled one, at charge 0, from the conduction edge, in eV", "methods_and_checks": ["Plane-wave PAW DFT, in periodic amorphous cells of about 72 metal atoms that a learned potential quenched and r²SCAN relaxed. r²SCAN found the structures, and the hybrids are single points there. DD-PBE0 has 1/ε∞ of exact exchange, and HISS is a double range-separated hybrid. \"HSE06, relaxed\" is no single point, but has each structure converged again in HSE06. At each charge DFT relaxed starting structures about the site, and for a full shell that stayed there a learned potential proposed more. The lowest form at the site was taken, which needn't be the lowest in the cell. Where hops were searched, it then settled, step by step, into any lower minimum that it reaches with its electrons kept, either over less than 0.2 eV or, if that minimum is no hop away, by a way no higher than its lowest hop. Values are for the settled form unless they say otherwise. A vacancy lies at that O site of the perfect film which is left over when all O are matched to those by the least movement, so it can move while trapped electrons stay on some of the same metals. An ionised one often settles at another site, and its main level then includes that move. Annealing, which wasn't done, would let an ionised one find lower sites and the glass close up further about it, and so raise its levels. A formation energy has the Fermi level at the conduction edge, counts O from ½O₂ and H from ½H₂ at rest, and has Kumagai and Oba's correction for a charge's images. A level (q/q′) is the Fermi level at which those charges tie. Levels are counted from the same method's conduction edge in the perfect cell, with its atoms at rest, so a negative one is in the gap and a positive one in the band. A site that has no such form, as one that traps nothing, has no value. Two sites of a cell that give the same values, as where they lead to one form, count once. The methods share their sites, so they can agree on a difference that is only the sites' scatter, and the margin is only about one standard error of a difference. From each method's conduction edge, 29 levels lay on average 0.57 eV higher in r²SCAN than in the RPA with G₀W₀'s edge, and 0.40 higher in HSE06 (19 and 14% of G₀W₀'s gap). DD-PBE0's and HISS's differed from the RPA's by 2 and 5% of it (root mean squares), though their gaps are 17% wider. In a larger sample r²SCAN's offset from the RPA was about 60% greater in Ga₂O₃ than in In-rich films, and HSE06's 35% (from seven and eight levels), so both probably understate a fall in levels with Ga. Shallow forms may ionise in a larger cell, and are commonest in films with little Ga. We found no measured thermodynamic level or formation energy of this defect in an amorphous film, so those and their trends with composition are unchecked. In crystalline ZnO, each method makes the vacancy deep, with no stable +1 charge, as is observed. Its filled level's depth there was 32% (1.0 eV) less than its absorption peak's energy in HSE06, which misses our bar of 0.8 eV, and 9 to 11% less in DD-PBE0 and HISS. With no bar set, 53 neutral vacancies' filled levels in amorphous InGaZnO₄ were compared with the mean optical depths of states in two sorts of transistor, which were put down to vacancies only by comparison with DFT. On average HSE06's were 17 and 31% too shallow, DD-PBE0's 36 and 13% too deep, and HISS's within 15%. HSE06's gap of amorphous InGaZnO₄ is 21% under measured ones, and DD-PBE0's and HISS's are 8 to 9% over."], "members": [{"member": "In:Ga:Zn = 1:0:5, cooled at 30 K/ps", "note": "Over 23 of 24 sites, with a standard error of about 0.08. It leaves out any site whose level is buried in the valence band in one of these methods, and so may be too shallow. At 10 of those 23 sites it rests on a form that is shallow in r²SCAN, with a filled level over the conduction edge or within 0.3 eV of it, and half or more of such forms ionised in a larger cell.", "r²SCAN": -0.34, "HSE06": -0.91, "DD-PBE0": -1.58, "HISS": -1.37, "HSE06, relaxed": -0.97}, {"member": "In:Ga:Zn = 0:1:5, cooled at 30 K/ps", "note": "Over 24 of 28 sites, with a standard error of about 0.07. It leaves out any site whose level is buried in the valence band in one of these methods, and so may be too shallow.", "r²SCAN": -0.88, "HSE06": -1.62, "DD-PBE0": -2.57, "HISS": -2.17, "HSE06, relaxed": -1.6}], "agreement": {"margin": 0.11, "all methods": {"on_each_member's_sign": {"agree": 2, "disagree": 0}, "on_each_pair's_order": {"agree": 1, "disagree": 0}}, "HSE06 against r²SCAN": {"on_each_member's_sign": {"agree": 2, "disagree": 0}, "on_each_pair's_order": {"agree": 1, "disagree": 0}, "mean_difference": -0.655, "mean_absolute_difference_as_percent_of_the_mean_size": 107.4, "mean_absolute_difference_in_changes_between_members_as_percent_of_their_mean_size": 31.5}, "DD-PBE0 against r²SCAN": {"on_each_member's_sign": {"agree": 2, "disagree": 0}, "on_each_pair's_order": {"agree": 1, "disagree": 0}, "mean_difference": -1.46, "mean_absolute_difference_as_percent_of_the_mean_size": 240.2, "mean_absolute_difference_in_changes_between_members_as_percent_of_their_mean_size": 83.3}, "HISS against r²SCAN": {"on_each_member's_sign": {"agree": 2, "disagree": 0}, "on_each_pair's_order": {"agree": 1, "disagree": 0}, "mean_difference": -1.16, "mean_absolute_difference_as_percent_of_the_mean_size": 190.2, "mean_absolute_difference_in_changes_between_members_as_percent_of_their_mean_size": 48.1}, "HSE06, relaxed against r²SCAN": {"on_each_member's_sign": {"agree": 2, "disagree": 0}, "on_each_pair's_order": {"agree": 1, "disagree": 0}, "mean_difference": -0.675, "mean_absolute_difference_as_percent_of_the_mean_size": 110.7, "mean_absolute_difference_in_changes_between_members_as_percent_of_their_mean_size": 16.7}}}, {"quantity": "the mean over sites of the barrier of the lowest hop found at charge +2 (the vacancy moves), in eV", "methods_and_checks": ["Plane-wave PAW DFT, in periodic amorphous cells of about 72 metal atoms that a learned potential quenched and r²SCAN relaxed. r²SCAN found the structures, and the hybrids are single points there. DD-PBE0 has 1/ε∞ of exact exchange, and HISS is a double range-separated hybrid. \"HSE06, relaxed\" is no single point, but has each structure converged again in HSE06. At each charge DFT relaxed starting structures about the site, and for a full shell that stayed there a learned potential proposed more. The lowest form at the site was taken, which needn't be the lowest in the cell. Where hops were searched, it then settled, step by step, into any lower minimum that it reaches with its electrons kept, either over less than 0.2 eV or, if that minimum is no hop away, by a way no higher than its lowest hop. Values are for the settled form unless they say otherwise. A vacancy lies at that O site of the perfect film which is left over when all O are matched to those by the least movement, so it can move while trapped electrons stay on some of the same metals. An ionised one often settles at another site, and its main level then includes that move. Annealing, which wasn't done, would let an ionised one find lower sites and the glass close up further about it, and so raise its levels. A hop moves an O or H by over 1.5 Å to another site, or changes what an H is bonded to. It keeps any trapped electrons at every minimum and saddle on its way, and in r²SCAN has a barrier back of at least 0.15 eV. Its barrier is r²SCAN's highest saddle over the start, with no zero-point energy or correction for images. Where it has several, those within 0.1 eV of that one were tested too, and some lower ones, as where its prefactor is large. Its rate adds the waiting time over any of them that lengthens the wait by a quarter or more in some method. An untested one may still be the slowest. A rate is along that one way, and counts no time in any minimum but the start. A hop's end may fall further. A single hop may be undone, so these aren't the activation energies of diffusion. A hop is a site's lowest of its sort in r²SCAN, even where the defect would sooner ionise. A site has no value where none of that sort was converged, and may have none where its search suggests a lower one, so those that have one needn't be typical. Nor has it one in a method in which the hop is shallow, with a filled level at its start or a counted saddle over the conduction edge or within 0.3 eV of it. Two sites of a cell that give the same values, as where they lead to one form, count once. The methods share their sites, so they can agree on a difference that is only the sites' scatter, and the margin is only about one standard error of a difference. Against the RPA at the same structures, 36 barriers of defects with H were on average 12% lower in r²SCAN, and 7 to 8% in HSE06 and DD-PBE0, while HISS's scattered by 12%. For 24 of bare vacancies, the root mean square difference was 5% in HSE06 and DD-PBE0, 10% in r²SCAN and 14% in HISS. Converged again in cells eight times as large, in r²SCAN at the lower cutoff, 61 barriers moved by 0.10 eV (root mean square; 12% of their mean), and most where the defect rearranges the film widely. Nine more had saddles whose filled level lay over r²SCAN's conduction edge or within 0.3 eV of it, and at least four of those ionised. Even with their electrons kept at the defect, the nine fell by 25% on average (17% in HSE06 at those structures), and two by over 75%. We found no measured barrier or rate that is known to be this defect's, so these values are unchecked. Models of films' anneals and transistors' drift that were built on like calculations have missed their tests against measurements."], "members": [{"member": "In:Ga:Zn = 1:0:5, cooled at 30 K/ps", "note": "Over 22 of 24 sites, with a standard error of about 0.06.", "r²SCAN": 0.53, "HSE06": 0.56, "DD-PBE0": 0.56, "HISS": 0.58, "HSE06, relaxed": 0.56}, {"member": "In:Ga:Zn = 0:1:5, cooled at 30 K/ps", "note": "Over 26 of 28 sites, with a standard error of about 0.07.", "r²SCAN": 0.74, "HSE06": 0.77, "DD-PBE0": 0.79, "HISS": 0.84, "HSE06, relaxed": 0.77}], "agreement": {"margin": 0.1, "all methods": {"on_each_member's_sign": {"agree": 2, "disagree": 0}, "on_each_pair's_order": {"agree": 1, "disagree": 0}}, "HSE06 against r²SCAN": {"on_each_member's_sign": {"agree": 2, "disagree": 0}, "on_each_pair's_order": {"agree": 1, "disagree": 0}, "mean_difference": 0.03, "mean_absolute_difference_as_percent_of_the_mean_size": 4.7, "mean_absolute_difference_in_changes_between_members_as_percent_of_their_mean_size": 0.0}, "DD-PBE0 against r²SCAN": {"on_each_member's_sign": {"agree": 2, "disagree": 0}, "on_each_pair's_order": {"agree": 1, "disagree": 0}, "mean_difference": 0.04, "mean_absolute_difference_as_percent_of_the_mean_size": 6.3, "mean_absolute_difference_in_changes_between_members_as_percent_of_their_mean_size": 9.5}, "HISS against r²SCAN": {"on_each_member's_sign": {"agree": 2, "disagree": 0}, "on_each_pair's_order": {"agree": 1, "disagree": 0}, "mean_difference": 0.075, "mean_absolute_difference_as_percent_of_the_mean_size": 11.8, "mean_absolute_difference_in_changes_between_members_as_percent_of_their_mean_size": 23.8}, "HSE06, relaxed against r²SCAN": {"on_each_member's_sign": {"agree": 2, "disagree": 0}, "on_each_pair's_order": {"agree": 1, "disagree": 0}, "mean_difference": 0.03, "mean_absolute_difference_as_percent_of_the_mean_size": 4.7, "mean_absolute_difference_in_changes_between_members_as_percent_of_their_mean_size": 0.0}}}, {"quantity": "the mean over sites of log10 of the rate per second of the lowest hop found at charge +2 (the vacancy moves), at 400 °C", "methods_and_checks": ["Plane-wave PAW DFT, in periodic amorphous cells of about 72 metal atoms that a learned potential quenched and r²SCAN relaxed. r²SCAN found the structures, and the hybrids are single points there. DD-PBE0 has 1/ε∞ of exact exchange, and HISS is a double range-separated hybrid. \"HSE06, relaxed\" is no single point, but has each structure converged again in HSE06. At each charge DFT relaxed starting structures about the site, and for a full shell that stayed there a learned potential proposed more. The lowest form at the site was taken, which needn't be the lowest in the cell. Where hops were searched, it then settled, step by step, into any lower minimum that it reaches with its electrons kept, either over less than 0.2 eV or, if that minimum is no hop away, by a way no higher than its lowest hop. Values are for the settled form unless they say otherwise. A vacancy lies at that O site of the perfect film which is left over when all O are matched to those by the least movement, so it can move while trapped electrons stay on some of the same metals. An ionised one often settles at another site, and its main level then includes that move. Annealing, which wasn't done, would let an ionised one find lower sites and the glass close up further about it, and so raise its levels. A hop moves an O or H by over 1.5 Å to another site, or changes what an H is bonded to. It keeps any trapped electrons at every minimum and saddle on its way, and in r²SCAN has a barrier back of at least 0.15 eV. Its barrier is r²SCAN's highest saddle over the start, with no zero-point energy or correction for images. Where it has several, those within 0.1 eV of that one were tested too, and some lower ones, as where its prefactor is large. Its rate adds the waiting time over any of them that lengthens the wait by a quarter or more in some method. An untested one may still be the slowest. A rate is along that one way, and counts no time in any minimum but the start. A hop's end may fall further. A single hop may be undone, so these aren't the activation energies of diffusion. A hop is a site's lowest of its sort in r²SCAN, even where the defect would sooner ionise. A site has no value where none of that sort was converged, and may have none where its search suggests a lower one, so those that have one needn't be typical. Nor has it one in a method in which the hop is shallow, with a filled level at its start or a counted saddle over the conduction edge or within 0.3 eV of it. Rates are from harmonic transition-state theory with quantum modes and no thermal expansion, times Skodje and Truhlar's tunnelling factor for a parabolic barrier. A prefactor is one saddle's rate divided by exp(−barrier/kT), so it includes the zero-point energy, which the barrier leaves out. Every method's rate has r²SCAN's prefactor, in which any other mode within 15 cm⁻¹ of zero counts as 15. Two sites of a cell that give the same values, as where they lead to one form, count once. The methods share their sites, so they can agree on a difference that is only the sites' scatter, and the margin is only about one standard error of a difference. Against the RPA at the same structures, 36 barriers of defects with H were on average 12% lower in r²SCAN, and 7 to 8% in HSE06 and DD-PBE0, while HISS's scattered by 12%. For 24 of bare vacancies, the root mean square difference was 5% in HSE06 and DD-PBE0, 10% in r²SCAN and 14% in HISS. Converged again in cells eight times as large, in r²SCAN at the lower cutoff, 61 barriers moved by 0.10 eV (root mean square; 12% of their mean), and most where the defect rearranges the film widely. Nine more had saddles whose filled level lay over r²SCAN's conduction edge or within 0.3 eV of it, and at least four of those ionised. Even with their electrons kept at the defect, the nine fell by 25% on average (17% in HSE06 at those structures), and two by over 75%. We found no measured barrier or rate that is known to be this defect's, so these values are unchecked. Models of films' anneals and transistors' drift that were built on like calculations have missed their tests against measurements."], "members": [{"member": "In:Ga:Zn = 1:0:5, cooled at 30 K/ps", "note": "Over 22 of 24 sites, with a standard error of about 0.42.", "r²SCAN": 8.9, "HSE06": 8.8, "DD-PBE0": 8.8, "HISS": 8.6, "HSE06, relaxed": 8.8}, {"member": "In:Ga:Zn = 0:1:5, cooled at 30 K/ps", "note": "Over 25 of 28 sites, with a standard error of about 0.53.", "r²SCAN": 7.4, "HSE06": 7.1, "DD-PBE0": 7.0, "HISS": 6.5, "HSE06, relaxed": 7.1}], "agreement": {"margin": 0.75, "all methods": {"on_each_member's_sign": {"agree": 2, "disagree": 0}, "on_each_pair's_order": {"agree": 1, "disagree": 0}}, "HSE06 against r²SCAN": {"on_each_member's_sign": {"agree": 2, "disagree": 0}, "on_each_pair's_order": {"agree": 1, "disagree": 0}, "mean_difference": -0.2, "mean_absolute_difference_as_percent_of_the_mean_size": 2.5, "mean_absolute_difference_in_changes_between_members_as_percent_of_their_mean_size": 13.3}, "DD-PBE0 against r²SCAN": {"on_each_member's_sign": {"agree": 2, "disagree": 0}, "on_each_pair's_order": {"agree": 1, "disagree": 0}, "mean_difference": -0.25, "mean_absolute_difference_as_percent_of_the_mean_size": 3.1, "mean_absolute_difference_in_changes_between_members_as_percent_of_their_mean_size": 20.0}, "HISS against r²SCAN": {"on_each_member's_sign": {"agree": 2, "disagree": 0}, "on_each_pair's_order": {"agree": 1, "disagree": 0}, "mean_difference": -0.6, "mean_absolute_difference_as_percent_of_the_mean_size": 7.4, "mean_absolute_difference_in_changes_between_members_as_percent_of_their_mean_size": 40.0}, "HSE06, relaxed against r²SCAN": {"on_each_member's_sign": {"agree": 2, "disagree": 0}, "on_each_pair's_order": {"agree": 1, "disagree": 0}, "mean_difference": -0.2, "mean_absolute_difference_as_percent_of_the_mean_size": 2.5, "mean_absolute_difference_in_changes_between_members_as_percent_of_their_mean_size": 13.3}}}, {"quantity": "the mean over sites of the barrier of the lowest hop found at charge 0 (the vacancy moves), in eV", "methods_and_checks": ["Plane-wave PAW DFT, in periodic amorphous cells of about 72 metal atoms that a learned potential quenched and r²SCAN relaxed. r²SCAN found the structures, and the hybrids are single points there. DD-PBE0 has 1/ε∞ of exact exchange, and HISS is a double range-separated hybrid. \"HSE06, relaxed\" is no single point, but has each structure converged again in HSE06. At each charge DFT relaxed starting structures about the site, and for a full shell that stayed there a learned potential proposed more. The lowest form at the site was taken, which needn't be the lowest in the cell. Where hops were searched, it then settled, step by step, into any lower minimum that it reaches with its electrons kept, either over less than 0.2 eV or, if that minimum is no hop away, by a way no higher than its lowest hop. Values are for the settled form unless they say otherwise. A vacancy lies at that O site of the perfect film which is left over when all O are matched to those by the least movement, so it can move while trapped electrons stay on some of the same metals. An ionised one often settles at another site, and its main level then includes that move. Annealing, which wasn't done, would let an ionised one find lower sites and the glass close up further about it, and so raise its levels. A hop moves an O or H by over 1.5 Å to another site, or changes what an H is bonded to. It keeps any trapped electrons at every minimum and saddle on its way, and in r²SCAN has a barrier back of at least 0.15 eV. Its barrier is r²SCAN's highest saddle over the start, with no zero-point energy or correction for images. Where it has several, those within 0.1 eV of that one were tested too, and some lower ones, as where its prefactor is large. Its rate adds the waiting time over any of them that lengthens the wait by a quarter or more in some method. An untested one may still be the slowest. A rate is along that one way, and counts no time in any minimum but the start. A hop's end may fall further. A single hop may be undone, so these aren't the activation energies of diffusion. A hop is a site's lowest of its sort in r²SCAN, even where the defect would sooner ionise. A site has no value where none of that sort was converged, and may have none where its search suggests a lower one, so those that have one needn't be typical. Nor has it one in a method in which the hop is shallow, with a filled level at its start or a counted saddle over the conduction edge or within 0.3 eV of it. Two sites of a cell that give the same values, as where they lead to one form, count once. The methods share their sites, so they can agree on a difference that is only the sites' scatter, and the margin is only about one standard error of a difference. Against the RPA at the same structures, 36 barriers of defects with H were on average 12% lower in r²SCAN, and 7 to 8% in HSE06 and DD-PBE0, while HISS's scattered by 12%. For 24 of bare vacancies, the root mean square difference was 5% in HSE06 and DD-PBE0, 10% in r²SCAN and 14% in HISS. Converged again in cells eight times as large, in r²SCAN at the lower cutoff, 61 barriers moved by 0.10 eV (root mean square; 12% of their mean), and most where the defect rearranges the film widely. Nine more had saddles whose filled level lay over r²SCAN's conduction edge or within 0.3 eV of it, and at least four of those ionised. Even with their electrons kept at the defect, the nine fell by 25% on average (17% in HSE06 at those structures), and two by over 75%. We found no measured barrier or rate that is known to be this defect's, so these values are unchecked. Models of films' anneals and transistors' drift that were built on like calculations have missed their tests against measurements."], "members": [{"member": "In:Ga:Zn = 1:0:5, cooled at 30 K/ps", "note": "Over 8 of 24 sites, with a standard error of about 0.19. In r²SCAN the defect would probably ionise first at 7 of them, and the hop is shallow at 7 of them, where a larger cell would probably lower its barrier.", "DD-PBE0": 1.39}, {"member": "In:Ga:Zn = 0:1:5, cooled at 30 K/ps", "note": "Over 18 of 28 sites, with a standard error of about 0.13. In r²SCAN the defect would probably ionise first at 11 of them, and the hop is shallow at 11 of them, where a larger cell would probably lower its barrier.", "DD-PBE0": 1.73, "HISS": 1.93}]}, {"quantity": "the mean over sites of log10 of the rate per second of the lowest hop found at charge 0 (the vacancy moves), at 400 °C", "methods_and_checks": ["Plane-wave PAW DFT, in periodic amorphous cells of about 72 metal atoms that a learned potential quenched and r²SCAN relaxed. r²SCAN found the structures, and the hybrids are single points there. DD-PBE0 has 1/ε∞ of exact exchange, and HISS is a double range-separated hybrid. \"HSE06, relaxed\" is no single point, but has each structure converged again in HSE06. At each charge DFT relaxed starting structures about the site, and for a full shell that stayed there a learned potential proposed more. The lowest form at the site was taken, which needn't be the lowest in the cell. Where hops were searched, it then settled, step by step, into any lower minimum that it reaches with its electrons kept, either over less than 0.2 eV or, if that minimum is no hop away, by a way no higher than its lowest hop. Values are for the settled form unless they say otherwise. A vacancy lies at that O site of the perfect film which is left over when all O are matched to those by the least movement, so it can move while trapped electrons stay on some of the same metals. An ionised one often settles at another site, and its main level then includes that move. Annealing, which wasn't done, would let an ionised one find lower sites and the glass close up further about it, and so raise its levels. A hop moves an O or H by over 1.5 Å to another site, or changes what an H is bonded to. It keeps any trapped electrons at every minimum and saddle on its way, and in r²SCAN has a barrier back of at least 0.15 eV. Its barrier is r²SCAN's highest saddle over the start, with no zero-point energy or correction for images. Where it has several, those within 0.1 eV of that one were tested too, and some lower ones, as where its prefactor is large. Its rate adds the waiting time over any of them that lengthens the wait by a quarter or more in some method. An untested one may still be the slowest. A rate is along that one way, and counts no time in any minimum but the start. A hop's end may fall further. A single hop may be undone, so these aren't the activation energies of diffusion. A hop is a site's lowest of its sort in r²SCAN, even where the defect would sooner ionise. A site has no value where none of that sort was converged, and may have none where its search suggests a lower one, so those that have one needn't be typical. Nor has it one in a method in which the hop is shallow, with a filled level at its start or a counted saddle over the conduction edge or within 0.3 eV of it. Rates are from harmonic transition-state theory with quantum modes and no thermal expansion, times Skodje and Truhlar's tunnelling factor for a parabolic barrier. A prefactor is one saddle's rate divided by exp(−barrier/kT), so it includes the zero-point energy, which the barrier leaves out. Every method's rate has r²SCAN's prefactor, in which any other mode within 15 cm⁻¹ of zero counts as 15. Two sites of a cell that give the same values, as where they lead to one form, count once. The methods share their sites, so they can agree on a difference that is only the sites' scatter, and the margin is only about one standard error of a difference. Against the RPA at the same structures, 36 barriers of defects with H were on average 12% lower in r²SCAN, and 7 to 8% in HSE06 and DD-PBE0, while HISS's scattered by 12%. For 24 of bare vacancies, the root mean square difference was 5% in HSE06 and DD-PBE0, 10% in r²SCAN and 14% in HISS. Converged again in cells eight times as large, in r²SCAN at the lower cutoff, 61 barriers moved by 0.10 eV (root mean square; 12% of their mean), and most where the defect rearranges the film widely. Nine more had saddles whose filled level lay over r²SCAN's conduction edge or within 0.3 eV of it, and at least four of those ionised. Even with their electrons kept at the defect, the nine fell by 25% on average (17% in HSE06 at those structures), and two by over 75%. We found no measured barrier or rate that is known to be this defect's, so these values are unchecked. Models of films' anneals and transistors' drift that were built on like calculations have missed their tests against measurements."], "members": [{"member": "In:Ga:Zn = 1:0:5, cooled at 30 K/ps", "note": "Over 8 of 24 sites, with a standard error of about 1.10. In r²SCAN the defect would probably ionise first at 7 of them, and the hop is shallow at 7 of them, where a larger cell would probably lower its barrier.", "DD-PBE0": 3.0}, {"member": "In:Ga:Zn = 0:1:5, cooled at 30 K/ps", "note": "Over 18 of 28 sites, with a standard error of about 0.85. In r²SCAN the defect would probably ionise first at 11 of them, and the hop is shallow at 11 of them, where a larger cell would probably lower its barrier.", "DD-PBE0": 0.9, "HISS": -0.6}]}]}